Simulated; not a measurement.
{"formula": "Sc2Cr4Si5", "space_group": "Ibam", "property": "magnetic ground state among collinear orders", "method": {"name": "r²SCAN", "program": "dft", "known_error": "On metals of V to Ni other than oxides and halides in our tests, it told rightly whether a magnet has a net moment or is an antiferromagnet in 82 of 96, made strong magnets' net moments 14% too large on average, and gave moments to 13 of 22 that have no magnetic order. Its competing phases and elements may have used one too. Put on one zero, their energies agreed within 0.13 meV per atom in nine of ten, but about one magnetic run in fifty ended in another state."}, "notes": ["The moments are spins alone, and a site's is that within a sphere whose radius is about 0.4 of its atom's shortest bond.", "A label such as Cr1 counts that element's sites, in the structure's order.", "r²SCAN puts the magnetic metals Cr, Fe and Co too low in energy beside many of their compounds, so one that has been made can seem unstable, most of all where that element is among its competing phases.", "r²SCAN can give a metal moments that are too large, or that the real one lacks, and can choose the wrong order."], "caution": "Some of these results are doubtful; see the notes after them.", "structure": {"cell": {"a": 7.591, "b": 16.163, "c": 4.931}, "sites": [["Sc", "8j", 0.12, 0.1417, 0], ["Cr", "8g", 0, 0.309, 0.25], ["Cr", "8j", 0.2448, 0.4382, 0], ["Si", "4a", 0, 0, 0.25], ["Si", "8j", 0.0773, 0.5632, 0], ["Si", "8j", 0.2043, 0.7905, 0]], "relaxed_in": "r²SCAN", "starting_structure": "a calculated one from the Materials Project"}, "values": {"magnetic_order": "antiferromagnetic", "kind_of_order_is_decided_in_this_method": true, "net_moment_μB_per_formula_unit": 0.0, "site_moments_μB": {"Sc": [0.04, -0.04], "Cr1": [1.81, -1.81], "Cr2": [1.39, -1.39]}, "list_of_orders": [{"order": "the ground state's order (spins opposed in all of the Cr1–Cr1 pairs at 2.44 Å, half of the Cr1–Cr2 pairs at 3.04 Å, all of the Cr2–Cr2 pairs at 4.20 Å, none of the Cr1–Cr1 pairs at 4.23 Å and all at 6.11 Å)", "energy_meV_per_magnetic_atom": -18.4}, {"order": "spins opposed in all of the Cr1–Cr1 pairs at 2.44 Å, half of the Cr1–Cr2 pairs at 3.04 Å, all of the Cr2–Cr2 pairs at 4.20 Å, none of the Cr1–Cr1 pairs at 4.23 Å and none at 6.11 Å", "energy_meV_per_magnetic_atom": -15.4}, {"order": "spins opposed in all of the Cr1–Cr1 pairs at 2.44 Å, half of the Cr1–Cr2 pairs at 3.04 Å, all of the Cr2–Cr2 pairs at 4.20 Å, all of the Cr1–Cr1 pairs at 4.23 Å and none at 6.11 Å (1.2 μB on Cr)", "energy_meV_per_magnetic_atom": -13.7}, {"order": "parallel spins (0.4 to 1.1 μB on Cr)", "energy_meV_per_magnetic_atom": 0}]}, "ground_state": {"method": "r²SCAN", "program": "dft", "energy_above_hull_meV_per_atom": 3}, "notes_on_the_results": {"notes": ["By their coarse meshes of k-points, the list's energies can be several meV off.", "Spins are opposed in all of the Cr1–Cr1 pairs at 2.47 Å and in half of the Cr1–Cr2 pairs at 3.06 Å.", "This is the lowest state found from 51 collinear starts. The list's distances and energies, per Cr, are from rougher runs with fewer k-points, on the structure relaxed from parallel spins. With the two compared states relaxed and with the full k-points, this state lies 32 meV per Cr below parallel spins. The list leaves out further states, from −12.4 up.", "In its magnetic order, a distortion shifts atoms by up to 0.01 Å, which is averaged out in the structure that is given."]}}